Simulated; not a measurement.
{"formula": "LuWO4", "space_group": "P2/c", "property": "altermagnetism and spin splitting", "method": {"name": "r²SCAN+U (U = 3 eV on W)", "program": "dft", "known_error": "Its classing of a given order agreed with a second analysis for all 137 antiferromagnets in our tests, so it is as sure as the calculated order and structure."}, "notes": ["These values belong to the calculated collinear order, which may well not be the real one, and another order would have others.", "The values leave out spin–orbit coupling.", "The remaining notes are on the crystal's structure and ground state.", "The gap in r²SCAN+U may be too narrow, but a U on Mo or W can also open a gap in a crystal that is really a metal.", "The magnetic orders were compared without spin–orbit coupling, which is strong on W, and can change which is lowest.", "r²SCAN+U can choose the wrong magnetic order, or give one to a crystal that really has none.", "A U can give moments to a compound with one d electron that really has none, as it does the metal SrVO₃, and VO₂, whose ions really pair."], "caution": "The crystal's structure or ground state is in some doubt; see the notes after the results.", "values": {"is_altermagnet": false, "largest_spin_moment_within_a_sphere_μB": 0.4}, "structure": {"cell": {"a": 5.07, "b": 5.38, "c": 5.214, "beta": 96.29}, "sites": [["Lu", "2e", 0, 0.2348, 0.25], ["W", "2f", 0.5, 0.6978, 0.25], ["O", "4g", 0.2422, 0.0838, 0.6012], ["O", "4g", 0.2625, 0.4353, 0.9851]], "relaxed_in": "r²SCAN+U (U = 3 eV on W)", "starting_structure": "a calculated one from the Materials Project"}, "ground_state": {"method": "r²SCAN+U", "program": "dft", "energy_above_hull_meV_per_atom": 9, "magnetic_order": "antiferromagnetic"}, "notes_on_the_results": {"notes": ["In the calculated order, spins are opposed in all of the W–W pairs at 3.37 Å and in all at 4.17 Å. The real crystal's pattern can be another.", "It isn't an altermagnet, since an inversion takes one spin's atoms to the other's, which makes the two spins' bands the same at every k-point. None of the orders that were searched is one.", "The remaining notes are on the crystal's structure and ground state.", "Learned potentials relaxed some other structures of this formula and put them higher, and DFT didn't calculate them, so one may still be lower.", "A U works against bonds between atoms of Mo or W, and favours moments in their place: in our tests with r²SCAN, it removed the pairs of MoO₂'s measured structure, and took the real La₂Mo₂O₇ from 9 to 67 meV per atom above the hull. Here such atoms have moments and lie near enough to bond, so those moments, the structure and any gap may be false, and the crystal may seem more stable than it is."]}}